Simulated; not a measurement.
{"formula": "RaAl2Sn2", "space_group": "I4/mmm", "property": "relaxed structure and formation energy", "method": {"name": "r²SCAN", "program": "dft", "known_error": "On alloys and other crystals with few anions or none in our tests, it missed measured formation enthalpies by 0.05 eV per atom and volumes by 1.5% on average."}, "notes": ["A learned potential took the relaxation's first steps, and DFT finished it. No distortion of lower symmetry was looked for, except any that an order of spins or orbitals brings, so the crystal may be unstable against one.", "The values with spin–orbit coupling rest on a further run, with no atom moved. All the others leave it out.", "The hull is built from a list of measured and predicted phases of these elements, in the same method. Most of those were relaxed by a learned potential and then loosely by DFT, which in a few left the potential's cell as it was.", "The states at the Fermi level are averaged over about 0.1 eV.", "The formation energy is relative to bcc Ra, fcc Al and grey Sn.", "Nearly all the compounds of Ra from which the hull is built are copies of like elements' compounds, so a missing competing phase is likelier than usual.", "r²SCAN puts grey tin, the reference for Sn, about 0.1 eV per atom too far below white tin, the metal (against the real difference in Mehl et al., arXiv:2010.07168). So a metal's formation energy can be about 0.1 eV too high for each Sn atom, as our fit to measured intermetallics also finds, with a wide scatter. That changes its energy above the hull only where elemental Sn is a competing phase.", "Radium has no stable isotope, so this crystal is radioactive."], "structure": {"cell": {"a": 4.418, "c": 15.201}, "sites": [["Ra", "2a", 0, 0, 0], ["Al", "4d", 0, 0.5, 0.25], ["Sn", "4e", 0, 0, 0.3627]], "relaxed_in": "r²SCAN", "before_relaxation": {"source": "a guess, made by putting other elements into another crystal's structure, with its cell estimated from like compounds, by learned potentials and a fit to DFT's volumes", "space_group": "I4/mmm", "cell": {"a": 4.408, "c": 15.525}, "sites": [["Ra", "2a", 0, 0, 0], ["Al", "4d", 0, 0.5, 0.25], ["Sn", "4e", 0, 0, 0.3601]]}}, "values": {"formation_energy_eV_per_atom": -0.302, "energy_above_hull_meV_per_atom": 65, "cohesive_energy_eV_per_atom": 3.34, "band_gap_eV": 0.0, "states_at_fermi_level_per_eV_per_atom": 0.31, "unenhanced_sommerfeld_coefficient_mJ_per_K2_per_mol_of_atoms": 0.73, "density_g_per_cm3": 5.79, "volume_Å3_per_atom": 29.67, "magnetic_order": "none", "formation_energy_with_spin_orbit_eV_per_atom": -0.306, "band_gap_with_spin_orbit_eV": 0.0, "states_at_fermi_level_with_spin_orbit_per_eV_per_atom": 0.29, "dimensions_of_bonding": 3, "is_polar": false, "nearest_neighbours_Å": {"Al–Sn": 2.8, "Ra–Sn": 3.76}, "neighbours": {"Ra": "8 Sn at 3.76 Å, 8 Al at 4.40 Å and 4 Ra at 4.42 Å", "Al": "4 Sn at 2.80 Å and 4 Al at 3.12 Å", "Sn": "4 Al at 2.80 Å and 4 Ra at 3.76 Å"}, "lowest_mixture_of_other_formulas": [{"formula": "RaSn2", "space_group": "P-3m1", "share_of_atoms": 0.6, "formation_energy_eV_per_atom": -0.613, "structure_is_by_analogy": true}, {"formula": "Al", "share_of_atoms": 0.4}], "energy_above_that_mixture_meV_per_atom": 65}, "notes_on_the_results": {"notes": ["Another structure of this formula, one built by analogy with a form of BaAl₂Ge₂, in space group Pnma, lies 43 meV per atom below the crystal. That structure has a formation energy of −0.346 eV per atom and 30.1 Å³ per atom, and is listed with 20 atoms in its primitive cell. On its own mesh of k-points, that structure's gap is zero in r²SCAN.", "The relaxed crystal is itself among the listed phases, one built by analogy with a form of BaAl₂Ge₂.", "No moments survive from a start with parallel spins."]}, "run_times": {"relaxation_and_ground_state": ["The learned potential PET-MAD, first guess at the structure, which DFT may not use (5 atoms): 6 s on 4 vCPUs (Intel Xeon).", "r²SCAN single point, 4 runs (5 atoms): from 7 s (243 k-points, light settings) to 16 s (243 k-points, spin-polarised, light settings) on 4 vCPUs (Intel Xeon), summing to 46 s.", "r²SCAN relaxation (5 atoms, 243 k-points, 6 steps): 51 s on 4 vCPUs (Intel Xeon).", "r²SCAN single point with band energies, 3 runs (5 atoms, 400 k-points): from 7 s (bands at 15 k-points) to 28 s (bands at 172 k-points) on 4 vCPUs (Intel Xeon), summing to 43 s.", "r²SCAN single point with band energies (5 atoms, 400 k-points, bands at 545 k-points): 18 s on 16 vCPUs (Intel Xeon).", "r²SCAN single point with density of states (5 atoms, 147 k-points, 1,176-point k-mesh for the density of states): 14 s on 4 vCPUs (Intel Xeon).", "r²SCAN+SOC single point with density of states (5 atoms, 147 k-points, 1,176-point k-mesh for the density of states): 29 s on 16 vCPUs (Intel Xeon).", "Together these used 23 vCPU-minutes."]}}